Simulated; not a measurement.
{"formula": "CoAs3", "space_group": "Im-3", "property": "a calculation that gave no result", "of": "the gap in a hybrid whose exact exchange follows the crystal's screening at every distance", "method": {"name": "a range-separated dielectric-dependent hybrid, starting from the crystal as relaxed in r²SCAN", "program": "dft", "in_general": "DD-RSH-CAM (Chen et al., 2018, Phys. Rev. Materials 2, 073803) has full exact exchange at short range, and at long range a share 1/ε∞, by r²SCAN. Elements beyond Ni bring spin–orbit coupling, except beside some lanthanides. Zero-point motion is omitted. On 37 semiconductors without O or Cu, at measured cells, its mean error was 0.16 eV, and plain HSE06's 0.22. Many oxides' gaps are 0.5 to 1 eV too wide. The DFT code gives the permittivity, the screening and the levels. Our own scripts fit the range, and find the band edges, taking levels between the k-mesh's points from a like hybrid of shorter range."}, "notes": ["Its times may leave out other runs that it had begun."], "structure": {"cell": {"a": 8.201}, "sites": [["Co", "8c", 0.25, 0.25, 0.25], ["As", "24g", 0, 0.1507, 0.3418]], "relaxed_in": "r²SCAN", "starting_structure": "a measured one from the Crystallography Open Database"}, "notes_on_the_results": {"notes": ["The permittivity in r²SCAN didn't converge, so there is no share of exact exchange to take from it. Its last run gave 22.2 on average, which can't be trusted."]}, "run_times": {"this_calculation": ["r²SCAN DFPT permittivity and Born charges with their ground state (16 atoms, 6×6×6 k-mesh, 10×10×10 k-mesh for the field's response in a reduced basis): 3.8 min on 16 vCPUs (AMD EPYC).", "r²SCAN DFPT permittivity and Born charges with their ground state (16 atoms, 500 k-points, 720-point k-mesh for the field's response in a reduced basis): 7.3 min on 32 vCPUs (AMD EPYC).", "Together these used 4.9 vCPU-hours."]}}